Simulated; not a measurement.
{"formula": "Mn2AlB2", "space_group": "Cmmm", "property": "optical response and colour of a metal", "method": {"name": "r²SCAN", "program": "dft", "known_error": "In our tests on 21 metals, its reflectance near 633 nm missed the measured one by 4 percentage points in the median, but by 19 to 28 in copper, TiN and AuAl₂, and in an earlier test by 38 in VN."}, "notes": ["The spectrum is that of independent particles, without local fields or spin–orbit coupling. The free electrons' damping isn't calculated, but taken as 0.1 eV. The transitions between bands are smeared by 0.1 eV, and their lifetimes, which would smooth peaks and dips, are left out.", "A reflectance is a flat surface's at normal incidence, and the colour is that of its mirror reflection in daylight. They and ε are means over polarisations. The film is free-standing and has that mean ε, and the sunlight is AM1.5G. The sphere is far smaller than the wavelength, and a value for a range is a mean over photon energy.", "These are the figures of the magnetic order that is given, and can change much with that order. The plasma energy and colour can be far off if the moments are false.", "The lowest plasmon is taken as the first energy at which ε₁ rises through zero with an ε₂ under 2, or under 5 if that zero is sharp. The strongest peak of energy loss can lie far higher. Over 8 eV ε₁ often grazes zero, so the plasmon can be many eV wide, and another zero could have counted. Its energy hasn't been tested against measurement.", "The remaining notes are on the crystal's structure and ground state.", "r²SCAN can give a metal moments that are too large, or that the real one lacks, and can choose the wrong order."], "values": {"unscreened_plasma_energy_of_free_electrons_eV": 3.83, "least_unscreened_plasma_energy_over_polarisations_eV": 3.52, "polarisation_of_plasmon_and_onset": "along a", "lowest_plasmon_eV": 23.19, "interband_onset_eV": null, "reflectance_percent": {"450 nm": 43, "550 nm": 44, "633 nm": 47, "650 nm": 47}, "permittivity_at_633_nm": {"ε1": 2.2, "ε2": 17}, "interband_ε2": {"0.5 eV": 57, "0.75 eV": 32, "1 eV": 26, "1.25 eV": 19, "1.5 eV": 17, "2 eV": 16, "3 eV": 13, "5 eV": 9.1}, "colour_CIELAB": {"L*": 73, "a*": 3, "b*": 1, "C*": 3}, "sunlight_absorbed_by_an_opaque_piece_percent": 48, "daylight_through_a_10_nm_film_percent": 31, "width_of_hyperbolic_range_eV": 0.0, "absorption_of_a_small_sphere_in_water_um2_per_um3": {"400 to 700 nm": 16, "700 to 1350 nm": 7.1}, "mean_interband_ε2_from_800_to_2500_nm": 27}, "structure": {"cell": {"a": 2.965, "b": 11.079, "c": 2.921}, "sites": [["Mn", "4i", 0, 0.1442, 0], ["Al", "2c", 0.5, 0, 0.5], ["B", "4j", 0, 0.2924, 0.5]], "relaxed_in": "r²SCAN", "starting_structure": "a measured one from the Crystallography Open Database"}, "ground_state": {"method": "r²SCAN", "program": "dft", "energy_above_hull_meV_per_atom": 0, "magnetic_order": "antiferromagnetic"}, "notes_on_the_results": {"notes": ["The free electrons' plasma energy is 3.83 eV (4.1 along a, 3.9 along b and 3.5 along c). The plasmon is given for light polarised along a, where the crystal conducts best. That polarisation's ε₁ first rises through zero at 1.68 eV, but with an ε₂ of 12 that is too damped to count as a plasmon. The lowest zero that is sharp, or has little loss, is the plasmon at 23.19 eV.", "Up to 8 eV, the mean ε₂ of the transitions between bands has a local peak of 11 at 7.0 eV. For light polarised along a, the ε₂ of the transitions between bands is already over 1 at 0.3 eV, the lowest energy that is looked at, so no onset is given. A clear window, in which it stays under 1 just above the plasmon, is looked for only where the plasmon lies under 5 eV.", "At 633 nm, by axis, ε is 3.9 + 11i along a, 0.95 + 13i along b and 1.8 + 27i along c. Depending on the polarisation, it reflects 39% along a, 45% along b and 57% along c, a contrast of 18 points.", "The absorption of a small sphere of it in water has no strong, clear peak between 0.5 and 5 eV, but rises to 40 μm² per μm³ by 5 eV. The sphere's plasmon needs ε₁ near −3.5 and a small ε₂.", "From 0.69 eV to 1.87 eV, ε₁ is negative for one polarisation and positive for another, and that is the widest of several such stretches. But to count as hyperbolic it has to be larger in size than ε₂ in both, and no such range is 0.05 eV wide. Within that stretch it comes nearest at 1.34 eV, where ε is −6.1 + 15i along a, −3.8 + 17i along b and 9.3 + 23i along c."]}, "run_times": {"this_property": ["r²SCAN single point with independent-particle optics (10 atoms, 1,120 k-points, 54 empty bands, spin-polarised): 5.5 min on 16 vCPUs (AMD EPYC)."]}}